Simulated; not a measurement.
{"formula": "TlGaSb2O8", "space_group": "Cmmm", "property": "band gap", "method": {"name": "HSE06, without phonons or spin–orbit coupling, but for the values that name the coupling", "program": "dft", "known_error": "In our tests on 31 oxides and halides of Zn, Cd, Ga, In, Ge, Sn or Sb, HSE06's gap was nearly always narrower than the measured one, by 0.55 eV on average."}, "notes": ["The change that spin–orbit coupling makes to the gap is from HSE06 made self-consistent with it.", "Coordinates of k are in the reciprocal axes of the conventional cell."], "structure": {"cell": {"a": 6.543, "b": 6.957, "c": 6.303}, "sites": [["Tl", "2a", 0, 0, 0], ["Ga", "2d", 0, 0, 0.5], ["Sb", "4l", 0, 0.5, 0.2575], ["O", "4i", 0, 0.3247, 0], ["O", "4j", 0, 0.3082, 0.5], ["O", "8o", 0.2015, 0, 0.2739]], "relaxed_in": "r²SCAN", "starting_structure": "a calculated one from the Alexandria database"}, "values": {"band_gap_eV": 2.12, "gap_type": "indirect, but nearly direct", "valence_top_at": "zone-boundary point k = (0.5, 0.5, 0)", "conduction_bottom_at": "Γ", "least_direct_gap_eV": 2.13, "least_direct_gap_at": "Γ", "band_gap_with_spin_orbit_eV": 2.1, "gap_type_with_spin_orbit": "indirect", "least_direct_gap_with_spin_orbit_eV": 2.15}, "ground_state": {"method": "r²SCAN", "program": "dft", "energy_above_hull_meV_per_atom": 50, "band_gap_eV": 1.05, "band_gap_with_spin_orbit_eV": 1.06, "magnetic_order": "none"}, "run_times": {"this_property": ["HSE06 single point with band energies (12 atoms, 108 k-points, bands at 4 k-points): 33 s on 16 vCPUs (Intel Xeon).", "HSE06 single point (12 atoms, 32 k-points): 22 s on 16 vCPUs (Intel Xeon).", "HSE06+SOC single point (12 atoms, 32 k-points): 47 s on 16 vCPUs (Intel Xeon).", "Together these used 27 vCPU-minutes."]}}